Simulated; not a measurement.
{"formula": "Zr3CoIr", "space_group": "C2/m", "property": "plasma frequency and Fermi velocity", "method": {"name": "r²SCAN", "program": "The DFT code and BoltzTraP2 26.3.1", "known_error": "In our tests on 28 metals, its plasma frequencies missed the measured ones by 13% in the median and were mostly too high, most of all in the magnets Fe and FeSn, at 1.7 and 2.6 times the measured."}, "notes": ["BoltzTraP2 interpolated the bands from 846 irreducible k-points. The sums over the Fermi surface are at 300 K, without spin–orbit coupling. The plasma frequency is Drude's, unscreened. All electrons are taken to have one mean free path λ, which isn't calculated. Correlations that make electrons heavier are left out.", "These are the figures of the magnetic order that is given, and can change much with that order.", "The remaining notes are on the crystal's structure and ground state.", "r²SCAN puts the magnetic metals Cr, Fe and Co too low in energy beside many of their compounds, so one that has been made can seem unstable, most of all where that element is among its competing phases."], "caution": "The crystal's structure or ground state is in some doubt; see the notes after the results.", "structure": {"cell": {"a": 9.264, "b": 5.715, "c": 7.887, "beta": 115.58}, "sites": [["Zr", "4i", -0.0012, 0, 0.2175], ["Zr", "4i", 0.2971, 0, 0.6414], ["Zr", "4i", 0.3088, 0, 0.1664], ["Co", "4g", 0, 0.3088, 0], ["Ir", "4h", 0, 0.2583, 0.5]], "relaxed_in": "r²SCAN", "starting_structure": "a calculated one from the Alexandria database"}, "values": {"plasma_frequency_eV": 2.51, "rms_fermi_velocity_1e5_m_per_s": 2.27, "resistivity_times_mean_free_path_1e-16_ohm_m2": 19.6, "lowest_plasma_frequency_eV": 2.28, "highest_plasma_frequency_eV": 2.65, "resistivity_times_mean_free_path_along_best_axis_1e-16_ohm_m2": 17.6, "resistivity_times_mean_free_path_along_worst_axis_1e-16_ohm_m2": 22.4, "spin_polarisation_of_current_percent": 5}, "ground_state": {"method": "r²SCAN", "program": "dft", "energy_above_hull_meV_per_atom": 147, "magnetic_order": "ferromagnetic", "kind_of_order_is_decided_in_this_method": false}, "notes_on_the_results": {"notes": ["The plasma frequency is 2.65 eV at 19° from c, 2.57 along b and 2.28 at 19° from the normal to the bc plane, with a root mean square of 2.51.", "The resistivity times λ is 17.6 × 10⁻¹⁶ Ω m² at 13° from c, 19.2 along b and 22.4 at 13° from the normal to the bc plane, with a harmonic mean of 19.6.", "The mean plasma frequency is 1.81 eV for the majority spin and 1.73 eV for the minority spin, which add in squares. In these sums the two spins have 0.47 and 0.41 states per eV and atom, with root-mean-square velocities of 2.25 and 2.30 × 10⁵ m/s. With one relaxation time, the current's spin polarisation is 5%, in favour of the majority spin.", "The remaining notes are on the crystal's structure and ground state.", "The magnetic order is undecided, since the lowest states are too close to rank with confidence. DFT often gives a metal weak moments that the real one lacks, so this one's may not be real."]}, "run_times": {"this_property": ["r²SCAN single point with band energies, 6 runs (10 atoms, 486 k-points, spin-polarised): from 41 s (bands at 423 k-points) to 81 s (bands at 320 k-points) on 16 vCPUs (Intel Xeon), summing to 6.5 min.", "BoltzTraP2, band interpolation and Boltzmann transport, 3 runs (10 atoms): from 4 s (16 bands, 115 irreducible k-points) to 7 s (17 bands, 846 irreducible k-points) on 4 vCPUs (Intel Xeon), summing to 15 s.", "Together these used 1.8 vCPU-hours."]}}